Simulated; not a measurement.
{"formula": "BaCoOS", "space_group": "Cmcm", "property": "electric field gradients and quadrupole couplings", "method": {"name": "r²SCAN", "program": "dft", "known_error": "In our tests on 74 crystals, none a known magnet or with a U, 83 quadrupole couplings lay typically 10% from the measured ones, but small ones can be far off, and in four salts with nearly degenerate d orbitals Fe's Mössbauer splittings were mostly 1.6 to 3 times too large."}, "notes": ["The gradients are for atoms at rest. Vzz is the tensor's principal value of largest size. A coupling is the size of eQVzz/h, for the isotope's tabulated quadrupole moment Q (Stone, IAEA, INDC(NDS)-0833, 2021).", "The gradients are those of the magnetic state, whose order, uneven filling of the orbitals or slight distortion can give a site a gradient or an asymmetry that the structure's symmetry forbids. Where it makes a site's atoms differ, the largest is given. An NQR line leaves out the hyperfine field of that order, which would split it.", "The remaining notes are on the crystal's structure and ground state.", "r²SCAN can choose the wrong magnetic order, or give one to a crystal that really has none.", "r²SCAN puts the magnetic metals Cr, Fe and Co too low in energy beside many of their compounds, so this crystal's energy above the hull may be too high."], "caution": "Some of these results are doubtful; see the notes after them.", "structure": {"cell": {"a": 3.961, "b": 12.708, "c": 6.089}, "sites": [["Ba", "4c", 0, 0.386, 0.25], ["Co", "4c", 0, 0.0939, 0.25], ["O", "4a", 0, 0, 0], ["S", "4c", 0, 0.6874, 0.25]], "relaxed_in": "r²SCAN", "starting_structure": "a calculated one from the Materials Project"}, "values": {"sites": {"Ba": {"Vzz_1e21_V_per_m2": -6.04, "asymmetry": 0.22, "isotope": "137Ba", "quadrupole_coupling_size_MHz": 34.5, "highest_NQR_line_MHz": 17.4}, "Co": {"Vzz_1e21_V_per_m2": -2.77, "asymmetry": 0.1, "Vzz_axis": "along a", "isotope": "59Co", "quadrupole_coupling_size_MHz": 28.2, "highest_NQR_line_MHz": 6.03}, "O": {"Vzz_1e21_V_per_m2": 6.19, "asymmetry": 0.13, "isotope": "17O", "quadrupole_coupling_size_MHz": 3.83, "highest_NQR_line_MHz": 1.15}, "S": {"Vzz_1e21_V_per_m2": 5.69, "asymmetry": 0.94, "isotope": "33S", "quadrupole_coupling_size_MHz": 9.54, "highest_NQR_line_MHz": 5.43}}}, "ground_state": {"method": "r²SCAN", "program": "dft", "energy_above_hull_meV_per_atom": 15, "magnetic_order": "antiferromagnetic"}, "notes_on_the_results": {"notes": ["By Löwdin's projections, Co's d orbitals hold 7.42 electrons, and dxy + dx²−y² − (dxz + dyz)/2 − dz² is −0.13, with z along the axis of Vzz. These counts move charge from anions to cations, so they compare only between sites with like neighbours, and to about 0.03 electron. A positive imbalance makes Vzz more positive, but uneven p orbitals, which aren't counted, often outweigh it.", "Where the asymmetry is near 1, Vzz's sign and axis say little.", "The remaining notes are on the crystal's structure and ground state.", "Without a U, the gap in r²SCAN of a compound with moments on an open d shell can be several times too narrow."]}, "run_times": {"this_property": ["r²SCAN single point with electric field gradients (16 atoms, 120 k-points, spin-polarised): 13 s on 16 vCPUs (AMD EPYC).", "r²SCAN single point (16 atoms, 120 k-points, spin-polarised): 23 s on 16 vCPUs (AMD EPYC).", "Together these used 9.6 vCPU-minutes."]}}